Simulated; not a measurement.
{"formula": "Sn3N4", "space_group": "Fd-3m", "property": "the gap, split-off energies, and Rashba and valley splittings of an insulator", "method": {"name": "a study of the band edges with spin–orbit coupling, starting from the crystal as relaxed in r²SCAN", "program": "dft", "settings": {"functional": "r2SCAN"}, "run_in": "r²SCAN with spin–orbit coupling", "as_run": ["The DFT code calculated the crystal again in r²SCAN with spin–orbit coupling, self-consistently and with no atom moved."], "in_general": "The DFT code finds the band edges self-consistently with spin–orbit coupling, on the ground state's structure. A Rashba or other linear coefficient is half the slope at which the spins' branches part, from where time reversal joins them. In r²SCAN, split-off energies lie typically 5% under the measurements in Carrier and Wei (arXiv:cond-mat/0403409). One giant Rashba splitting matches Sakano's photoemission (arXiv:1205.3005). The gaps are too narrow. The DFT code gives the levels and spins. Our own scripts take their differences and slopes, and take the crystal field out of a split-off energy by Hopfield's model."}, "notes": ["The DFT code calculated the crystal again in r²SCAN with spin–orbit coupling, self-consistently and with no atom moved.", "The crystal has an inversion, which with time reversal keeps every level twofold, so no band's spins are split."], "structure": {"origin_choice": 2, "cell": {"a": 9.037}, "sites": [["Sn", "8a", 0.125, 0.125, 0.125], ["Sn", "16d", 0.5, 0.5, 0.5], ["N", "32e", 0.259, 0.259, 0.259]], "relaxed_in": "r²SCAN", "starting_structure": "a calculated one from the Materials Project"}, "values": {"band_gap_with_spin–orbit_coupling_in_r²SCAN_in_eV": 0.92, "split-off_energy_of_the_valence_edge_in_r²SCAN_in_eV": null, "spin_splitting_at_the_valence_edge_in_r²SCAN_in_meV": 0, "linear_coefficient_of_the_valence_edge's_spin_splitting_in_r²SCAN_in_eV_Å": 0, "share_of_Rashba's_pattern_in_the_valence_edge's_spins_in_r²SCAN_in_%": 0, "share_of_the_valence_edge's_spins_on_one_axis_in_r²SCAN_in_%": null, "overall_share_of_the_valence_edge's_spins_on_one_axis_in_r²SCAN_in_%": null, "split-off_energy_of_the_conduction_edge_in_r²SCAN_in_eV": null, "spin_splitting_at_the_conduction_edge_in_r²SCAN_in_meV": 0, "linear_coefficient_of_the_conduction_edge's_spin_splitting_in_r²SCAN_in_eV_Å": 0, "share_of_Rashba's_pattern_in_the_conduction_edge's_spins_in_r²SCAN_in_%": 0, "share_of_the_conduction_edge's_spins_on_one_axis_in_r²SCAN_in_%": null, "overall_share_of_the_conduction_edge's_spins_on_one_axis_in_r²SCAN_in_%": null, "valley_splitting_of_the_valence_edge_in_r²SCAN_in_meV": 0}, "notes_on_the_results": {"notes": ["Band gap with the coupling: 0.92 eV, direct, at Γ, against 0.92 eV without it.", "Without the coupling, the valence edge at Γ is a threefold level. With it, the second pair of levels there lies 2.4 meV lower than the first, and the third 2.4 meV lower. The closest fit to one threefold level has a split-off energy of 2.4 meV. That doesn't count as a value, since without the coupling another level lies only 110 meV beyond it, and may be among those pairs.", "Without the coupling, the conduction edge isn't a threefold level that lies clear of the other bands, so it gets no split-off energy."]}, "run_times": {"this_calculation": ["r²SCAN+SOC single point with band energies (14 atoms, 5×5×5 k-mesh, with a search for the band edges over many further k-points): 6 s on 16 vCPUs (AMD EPYC)."]}}